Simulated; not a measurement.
{"formula": "Sc2TiSnC", "space_group": "P4/mmm", "property": "relaxed structure and formation energy", "method": {"name": "r²SCAN", "program": "dft", "known_error": "On alloys and other crystals with few anions or none in our tests, it missed measured formation enthalpies by 0.05 eV per atom and volumes by 1.5% on average. Its competing phases and elements may have used any of our builds. Put on one zero, their energies agreed within 0.13 meV per atom in nine of ten, but about one magnetic run in fifty ended in another state."}, "notes": ["A learned potential took the relaxation's first steps, and DFT finished it. No distortion of lower symmetry was looked for, except any that an order of spins or orbitals brings, so the crystal may be unstable against one.", "The values with spin–orbit coupling rest on a further run, with no atom moved and the spins started along c. All the others leave it out.", "The hull is built from a list of measured and predicted phases of these elements, in the same method. Most of those were relaxed by a learned potential and then loosely by DFT, which in a few left the potential's cell as it was.", "In our tests the cohesive energies of 22 transition metals missed by 0.4 eV per atom on average, and a compound carries its elements' errors in proportion.", "The states at the Fermi level are averaged over about 0.1 eV.", "Our list of phases has no other structure of this formula, so none was compared.", "r²SCAN puts grey tin, the reference for Sn, about 0.1 eV per atom too far below white tin, the metal (against the real difference in Mehl et al., arXiv:2010.07168). So a metal's formation energy can be about 0.1 eV too high for each Sn atom, as our fit to measured intermetallics also finds, with a wide scatter. That changes its energy above the hull only where elemental Sn is a competing phase.", "r²SCAN can give a metal moments that are too large, or that the real one lacks, and can choose the wrong order."], "values": {"formation_energy_eV_per_atom": -0.798, "energy_above_hull_meV_per_atom": 58, "cohesive_energy_eV_per_atom": 5.52, "band_gap_eV": 0.0, "states_at_fermi_level_per_eV_per_atom": 0.5, "unenhanced_sommerfeld_coefficient_mJ_per_K2_per_mol_of_atoms": 1.18, "density_g_per_cm3": 5.11, "volume_Å3_per_atom": 17.43, "magnetic_order": "antiferromagnetic", "kind_of_order_is_decided_in_this_method": true, "net_moment_μB_per_formula_unit": 0.0, "formation_energy_with_spin_orbit_eV_per_atom": -0.798, "band_gap_with_spin_orbit_eV": 0.0, "states_at_fermi_level_with_spin_orbit_per_eV_per_atom": 0.5, "dimensions_of_bonding": 3, "is_polar": false, "nearest_neighbours_Å": {"Ti–C": 2.13, "Sc–C": 2.26, "Sc–Sn": 3.11}, "neighbours": {"Sc": "2 C at 2.26 Å (180° apart), 4 Ti at 3.11 Å, 4 Sn at 3.11 Å and 4 Sc at 3.20 Å", "Ti": "2 C at 2.13 Å (180° apart), 8 Sc at 3.11 Å and 4 Sn at 3.20 Å", "Sn": "8 Sc at 3.11 Å and 4 Ti at 3.20 Å [cuboctahedron]", "C": "2 Ti at 2.13 Å and 4 Sc at 2.26 Å [CTi₂Sc₄ octahedron]"}, "lowest_mixture_of_other_formulas": [{"formula": "Sc5Sn3", "space_group": "P6_3/mcm", "share_of_atoms": 0.4, "formation_energy_eV_per_atom": -0.753, "structure_is_from": "the Materials Project"}, {"formula": "Sc3SnC", "space_group": "Pm-3m", "share_of_atoms": 0.25, "formation_energy_eV_per_atom": -0.898, "structure_is_from": "the Materials Project"}, {"formula": "Ti6C5", "space_group": "C2/m", "share_of_atoms": 0.183, "formation_energy_eV_per_atom": -0.984, "structure_is_from": "Alexandria"}, {"formula": "Ti3C2", "space_group": "Fddd", "share_of_atoms": 0.167, "formation_energy_eV_per_atom": -0.903, "structure_is_from": "Alexandria"}], "energy_above_that_mixture_meV_per_atom": 58}, "structure": {"cell": {"a": 4.525, "c": 4.257}, "sites": [["Sc", "2e", 0, 0.5, 0.5], ["Ti", "1a", 0, 0, 0], ["Sn", "1c", 0.5, 0.5, 0], ["C", "1b", 0, 0, 0.5]], "relaxed_in": "r²SCAN", "before_relaxation": {"source": "a calculated one from the Alexandria database", "space_group": "P4/mmm", "cell": {"a": 4.517, "c": 4.28}, "sites": [["Sc", "2e", 0, 0.5, 0.5], ["Ti", "1a", 0, 0, 0], ["Sn", "1c", 0.5, 0.5, 0], ["C", "1b", 0, 0, 0.5]]}}, "notes_on_the_results": {"notes": ["The formation energy is relative to hcp Sc (ferromagnetic in r²SCAN, unlike the real metal; the moments lower that metal by about 40 meV per Sc atom), ω-Ti (lower in r²SCAN than its usual form), grey Sn and graphite."]}, "run_times": {"relaxation_and_ground_state": ["The learned potential PET-MAD, first guess at the structure, which DFT may not use (5 atoms): 11 s on 4 vCPUs (Intel Xeon).", "r²SCAN single point, 13 runs: from 6 s (5 atoms, 360 k-points, light settings) to 32 s (10 atoms, 504 k-points, spin-polarised) on 4 vCPUs (AMD EPYC), summing to 3.2 min.", "r²SCAN single point, 3 runs (spin-polarised): from 12 s (20 atoms, 128 k-points, light settings) to 19 s (10 atoms, 504 k-points) on 16 vCPUs (AMD EPYC), summing to 48 s.", "r²SCAN relaxation (5 atoms, 384 k-points, spin-polarised, 5 steps): 19 s on 4 vCPUs (AMD EPYC).", "r²SCAN relaxation, 2 runs (10 atoms, spin-polarised, 4 steps): 10 s (192 k-points) and 16 s (216 k-points) on 16 vCPUs (AMD EPYC).", "r²SCAN single point with band energies (10 atoms, 504 k-points, bands at 128 k-points, spin-polarised): 19 s on 16 vCPUs (AMD EPYC).", "r²SCAN single point with density of states (10 atoms, 175 k-points, 1,400-point k-mesh for the density of states, spin-polarised): 12 s on 16 vCPUs (AMD EPYC).", "r²SCAN+SOC single point with density of states (10 atoms, 175 k-points, 1,400-point k-mesh for the density of states): 38 s on 16 vCPUs (AMD EPYC).", "Together these used 53 vCPU-minutes."]}}